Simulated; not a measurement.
{"formula": "KLuGe2O6", "space_group": "C2/c", "property": "orbital make-up of the electronic states", "method": {"name": "r²SCAN, with Löwdin's projections of the states", "program": "our DFT code", "known_error": "In our tests on 61 crystals, our DFT code and VASP agreed within 0.05 eV on a centre and 1 point on a share nine times in ten, but another choice of orbitals often changes a share by 10 to 60% of itself, and typically moves a centre by 0.1 eV, or by 0.3 for an early metal's d and 0.7 for a metal's p."}, "notes": ["Our DFT code projects the states on free atoms' orbitals, made orthogonal by Löwdin's method, and our own script averages over energy, so counts and shares are approximate.", "A shell's centre is the mean energy of the middle 80% of its filled states, over all its element's atoms, and its marks are the means around their 10% and 90% points. Its count includes its share of the bonds, so a formally empty shell has one too.", "What a shell has below the lowest energy that is counted, as in the 2s bands of N, O and F, is left out, so its count can be short.", "Energies are from the valence-band top, and states are counted down to −12 eV, or −17 for K 3p and Ge 4s. A shell may have gaps between its marks, so its centre is a mean and needn't be a level. Weight in a distant band can pull a mark far out, and the centre too.", "The shares of the highest filled and the lowest empty state are means over any states that are degenerate with them. Those within 0.3 eV can differ, since a flatter band nearby can outweigh that state.", "The d shell of Lu is wide enough to take in part of the neighbours' states, so its weight in the filled states can be too high.", "r²SCAN puts Lu's filled 4f levels too high, so their centre is too shallow, and their share of the highest filled states can be too high.", "These states are calculated without spin–orbit coupling, which would split Lu 4f.", "The remaining notes are on the crystal's structure and ground state.", "The gap in r²SCAN is typically 20 to 30% too narrow, by our tests."], "caution": "Some of these results are doubtful; see the notes after them.", "structure": {"cell": {"a": 10.465, "b": 9.728, "c": 5.668, "beta": 104.29}, "sites": [["K", "4e", 0, 0.1836, 0.25], ["Lu", "4e", 0, 0.6063, 0.25], ["Ge", "8f", 0.2163, 0.0876, 0.7858], ["O", "8f", 0.1121, 0.429, 0.1327], ["O", "8f", 0.1518, 0.0151, 0.021], ["O", "8f", 0.1481, 0.2478, 0.7179]], "relaxed_in": "r²SCAN", "starting_structure": "a calculated one from the Open Quantum Materials Database"}, "values": {"filled_shells": {"K 3p": {"electrons_per_atom": 6.0, "centre_eV": -10.88, "lower_mark_eV": -10.9, "upper_mark_eV": -10.8}, "Lu 5d": {"electrons_per_atom": 1.2, "centre_eV": -2.59, "lower_mark_eV": -5.1, "upper_mark_eV": -0.8}, "Lu 4f": {"electrons_per_atom": 14.0, "centre_eV": -1.31, "lower_mark_eV": -1.8, "upper_mark_eV": -0.7}, "Ge 4s": {"electrons_per_atom": 0.5, "centre_eV": -7.09, "lower_mark_eV": -9.3, "upper_mark_eV": -5.0}, "Ge 4p": {"electrons_per_atom": 1.0, "centre_eV": -3.87, "lower_mark_eV": -5.6, "upper_mark_eV": -1.8}, "O 2p": {"electrons_per_atom": 5.0, "centre_eV": -2.07, "lower_mark_eV": -5.2, "upper_mark_eV": -0.4}}, "shares_within_0.3_eV_of_the_valence_band_top_percent": {"O 2p": 81, "Lu 4f": 16, "Lu 5d": 1, "Ge 4p": 1, "the rest": 2}, "shares_within_0.3_eV_of_the_conduction_band_bottom_percent": {"Ge 4s": 24, "O 2p": 13, "Lu 5d": 2, "Ge 4p": 1, "the rest": 59}, "shares_of_the_highest_filled_state_percent": {"O 2p": 80, "Lu 4f": 17, "Ge 4p": 1, "the rest": 1}, "shares_of_the_lowest_empty_state_percent": {"Ge 4s": 23, "O 2p": 11, "Lu 5d": 1, "Ge 4p": 1, "the rest": 64}}, "ground_state": {"method": "r²SCAN", "program": "our DFT code", "energy_above_hull_meV_per_atom": 0, "magnetic_order": "none"}, "notes_on_the_results": {"notes": ["The highest energy at which K 3p holds most of the states is −10.83 eV, and the next band begins 2.45 eV above that.", "The rest of the states lies in shells that aren't named, such as most elements' outer s, or in no orbital, as between the atoms. At the conduction-band bottom it is so large that the named shells are a poor description. Most metals' empty p shells aren't projected on, so their neighbours' counts and shares take in part of that weight."]}, "run_times": {"this_property": ["Our DFT code, r²SCAN single point with density of states (20 atoms, 80 k-points, 640-point k-mesh for the density of states): 60 s on 16 vCPUs (Intel Xeon)."]}}